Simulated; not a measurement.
{"formula": "Cu2S", "space_group": "R-3m", "property": "band gap under pressure", "method": {"name": "r²SCAN, from cells of slightly less and more volume with the shape and atoms relaxed, at 0 K", "program": "dft", "known_error": "In our tests of r²SCAN on nine mostly stiff crystals without moments, the gap's dE/d ln V was on average 1.0 eV from the measured one and its dE/dP 7 meV per GPa, though a soft crystal's error per GPa can be many times that."}, "notes": ["The remaining notes are on the crystal's structure and ground state.", "r²SCAN puts Cu's and Ag's filled d levels too high, so such a compound's gap is typically 0.6 to 1.1 eV too narrow, and can close."], "caution": "The crystal's structure or ground state is in some doubt; see the notes after the results.", "structure": {"cell": {"a": 7.014, "c": 8.463}, "sites": [["Cu", "3a", 0, 0, 0], ["Cu", "9d", 0.5, 0, 0.5], ["S", "6c", 0, 0, 0.2618]], "relaxed_in": "r²SCAN", "starting_structure": "a calculated one from the Alexandria database"}, "values": {"gap_slope_with_pressure_meV_per_GPa": -230, "gap_slope_with_log_volume_eV": 4.12, "least_direct_gap_slope_with_log_volume_eV": 3.67, "hydrostatic_bulk_modulus_GPa": 17.9}, "ground_state": {"method": "r²SCAN", "program": "dft", "energy_above_hull_meV_per_atom": 76, "band_gap_eV": 1.01, "magnetic_order": "none"}, "notes_on_the_results": {"notes": ["With 2% less and more volume (steps of 0.02 in ln V), and the shape and atoms relaxed, the pressure changes by +0.39 and −0.33 GPa, which is a bulk modulus of 17.9 GPa. Each 1% of volume changes a by 0.15% and c by 0.70%.", "The r²SCAN gap changes by −82 meV when squeezed and by +82 meV when stretched, so dE/d ln V is 4.12 eV and dE/dP is −229.8 meV per GPa.", "The least direct gap changes by −74 meV when squeezed and by +73 meV when stretched, so its dE/d ln V is 3.67 eV and its dE/dP is −205.1 meV per GPa.", "The remaining notes are on the crystal's structure and ground state.", "The crystal's relaxation began in space group C2/m with 6 atoms in the primitive cell, and ended within 0.03 Å of the higher symmetry of space group R-3m.", "Another structure of this formula, one from the Materials Project in space group P2_1/c, lies 57 meV per atom below the crystal.", "Another structure of this formula, one from the Materials Project in space group P4_32_12, lies 52 meV per atom below the crystal."]}, "run_times": {"this_property": ["r²SCAN relaxation in a fixed cell, 9 runs (6 atoms, 320 k-points): from 5 s to 12 s (both of those: 1 step) on 16 vCPUs, summing to 79 s.", "r²SCAN single point with band energies, 3 runs (6 atoms): from 11 s (80 k-points, bands at 44 k-points) to 16 s (200 k-points, bands at 61 k-points) on 4 vCPUs (Intel Xeon), summing to 39 s.", "Together these used 24 vCPU-minutes."]}}